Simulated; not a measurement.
{"formula": "NbSiSb", "space_group": "P4/nmm", "property": "plasma frequency and Fermi velocity", "method": {"name": "r²SCAN", "program": "The DFT code and BoltzTraP2 26.3.1", "known_error": "In our tests on 28 metals, its plasma frequencies missed the measured ones by 13% in the median and were mostly too high, most of all in the magnets Fe and FeSn, at 1.7 and 2.6 times the measured."}, "notes": ["BoltzTraP2 interpolated the bands from 440 irreducible k-points. The sums over the Fermi surface are at 300 K, without spin–orbit coupling. The plasma frequency is Drude's, unscreened. All electrons are taken to have one mean free path λ, which isn't calculated. Correlations that make electrons heavier are left out."], "values": {"plasma_frequency_eV": 2.31, "rms_fermi_velocity_1e5_m_per_s": 4.88, "resistivity_times_mean_free_path_1e-16_ohm_m2": 47.5, "lowest_plasma_frequency_eV": 2.26, "highest_plasma_frequency_eV": 2.34, "resistivity_times_mean_free_path_along_best_axis_1e-16_ohm_m2": 44.9, "resistivity_times_mean_free_path_along_worst_axis_1e-16_ohm_m2": 53.5}, "structure": {"origin_choice": 2, "cell": {"a": 3.655, "c": 8.214}, "sites": [["Nb", "2c", 0.25, 0.25, 0.2391], ["Si", "2a", 0.75, 0.25, 0], ["Sb", "2c", 0.25, 0.25, 0.6164]], "relaxed_in": "r²SCAN", "starting_structure": "a calculated one from the Materials Cloud three-dimensional crystals database, as copied in the data set Massive Atomic Diversity"}, "ground_state": {"method": "r²SCAN", "program": "dft", "energy_above_hull_meV_per_atom": 0, "magnetic_order": "none"}, "notes_on_the_results": {"notes": ["The plasma frequency is 2.34 eV in the ab plane and 2.26 along c, with a root mean square of 2.31.", "The resistivity times λ is 44.9 × 10⁻¹⁶ Ω m² in the ab plane and 53.5 along c, with a harmonic mean of 47.5."]}, "run_times": {"this_property": ["r²SCAN single point with band energies, 4 runs (6 atoms, 384 k-points): from 9 s (bands at 75 k-points) to 20 s (bands at 320 k-points) on 4 vCPUs, summing to 59 s.", "r²SCAN single point with band energies (6 atoms, 384 k-points, bands at 440 k-points): 4 s on 16 vCPUs (AMD EPYC).", "BoltzTraP2, band interpolation and Boltzmann transport, 3 runs (6 atoms, 5 bands): from 3 s (75 irreducible k-points) to 4 s (440 irreducible k-points) on 4 vCPUs (Intel Xeon), summing to 10 s.", "Together these used 5.7 vCPU-minutes."]}}